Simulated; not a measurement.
{"title": "H₂O(g) + H* → OH* + H₂(g), at a surface Al atom on AlN(10-10)", "sort": "exchange with a surface group", "process": "epitaxy on AlN from the vapour, or its doping, pretreatment or contamination", "equation": "H₂O(g) + H* → OH* + H₂(g)", "surface": "AlN(10-10): the unreconstructed m-plane. It is clean but for the reacting site. The site is two bonded surface atoms (Al and N), which each bear H. The step takes place at the first of those two atoms. In the equation, * marks a group on the surface.", "molecules": ["water"], "series": [{"series": "exchange with a surface group, as the reaction changes (crystal: AlN; face: (10-10); cover of the other sites: none; other atom's group: H; at a surface Al atom)", "what_changes": "the reaction", "here": "H₂O(g) + H* → OH* + H₂(g)"}, {"series": "exchange with a surface group, as the crystal changes (reaction: H₂O(g) + H* → OH* + H₂(g); face: (10-10); cover of the other sites: none; other atom's group: H)", "what_changes": "the crystal", "here": "AlN, at a surface Al atom"}, {"series": "exchange with a surface group, as the face changes (reaction: H₂O(g) + H* → OH* + H₂(g); crystal: AlN; cover of the other sites: none; other atom's group: H; at a surface Al atom)", "what_changes": "the face", "here": "(10-10)"}], "method": {"slab": "The slab has 6 atomic layers, and was built at the bulk's r²SCAN+rVV10 lattice constants. Its lowest two layers are held, as is the underside's ending of H. The top's reconstruction and cover were chosen, and weren't tested against others. For this record DFT relaxed all but the 48 held atoms of the slab's 114 (Al₄₈N₄₈H₁₈), in a periodic cell of 12.42 by 9.95 Å at 90° (1.23 nm²) that is 22.5 Å high.", "dft": "Plane-wave PAW DFT in our DFT code, with a cutoff of 540 eV (around which the plane waves fade out), a 2×2 mesh of k-points shifted from Γ by 0.5 and 0.5 of a step, Gaussian smearing of 0.02 eV and a dipole correction. Each gas is one molecule in a box, at the same cutoff. Structures were converged on r²SCAN+rVV10's own forces, to 0.03 eV/Å unless a doubt says otherwise, by our optimiser, in which a learned potential only chooses the next point. Each energy is then a single point with a search for lower electronic states, magnetic ones included. The values in HSE06-D3(BJ), rev-vdW-DF2, RPBE and ωB97M-V are such single points on r²SCAN+rVV10's structures, and not those methods' own minima or saddles. RPBE has no dispersion term, so can put a state that dispersion binds, as it does a large adsorbed molecule, far too high.", "search": "Paths were searched with the potential PET-MAD (PET-MAD-S 1.6, learned from r²SCAN without spin), with D3(BJ) added. From 1 choice of reacting atoms it relaxed 112 poses with the bonds half made, tried to climb from 17 of them to saddles, and drove the bonds from 10 other starts, and found 3 paths, repeats included. One of the lowest paths was then tried in DFT. Each saddle has a negative curvature in DFT, and was followed down on both sides. A lower path, or another reaction altogether, may exist. Any barrier between the gas and the path's start wasn't searched for in DFT.", "zero_point_terms": "They are harmonic, from the vibrations of 9 atoms at and around the reacting bonds, with all the others held. Each is for r²SCAN+rVV10's own states, and needn't suit a method whose value is between others.", "warnings": "The optimiser's points go through the program's interface for dynamics, which can warn of a trajectory's energy whenever the search jumps to an unrelated structure. A real change of electronic state at a given structure shows against its single point, and is then listed as a doubt."}, "known_errors": ["This sort of step hasn't been checked against measurements. Where 17 of our saddles' energies from the gas were set against experiments, mostly for small molecules on silicon and metals, r²SCAN+rVV10 was off by 0.38 eV on average (70% of their mean size), and too low in 16. On the same structures the error was 0.30 eV (55%) in rev-vdW-DF2, 0.28 eV (51%) in RPBE.", "In 94 random steps of this kind, a second search with two to four times the tries found a path more than 0.1 eV lower, or one with no barrier, in 6, where barriers averaged 1.0 eV. Six slower ones hadn't ended, and neither search can find a mechanism that wasn't among its routes.", "On our structures, mostly of non-metals, VASP's single points repeated 133 of r²SCAN+rVV10's barriers to 0.008 eV on average (1% of their mean size), and 159 reaction energies to 0.012 eV (1%). A finer k-mesh moved such values by under 0.01 eV on average (under 1%), and by 0.17 eV at most.", "Energies are electronic ones, extrapolated to no smearing, with no zero-point, thermal or entropy terms and no spin–orbit coupling. They hold for this slab and coverage, and the slab's size wasn't varied for this case."], "reacting_bonds": {"site_and_mechanism": "the molecule's H atom bonds to the surface group's H atom, and the rest of the molecule stays on the surface", "bonds_to_form": ["H116–H113"], "bonds_to_break": ["O115–H116", "Al2–H113"], "pairs_that_the_search_drew_together": ["O115–Al2"]}, "outcome": "One saddle was found on the path.", "values": [{"quantity": "barrier", "definition": "The energy of the saddle less that of the path's start.", "eV": {"r²SCAN+rVV10": 0.56, "HSE06-D3(BJ)": 0.66, "rev-vdW-DF2": 0.5, "RPBE": 0.49, "ωB97M-V": 0.58}, "agreement": "The slab's 4 methods with dispersion span 0.16 eV, or 29% of r²SCAN+rVV10's value.", "zero_point_term_to_add_eV": {"r²SCAN+rVV10": -0.1}}, {"quantity": "saddle's energy from the gas", "definition": "The energy of the saddle less that of the reactants apart. It's negative where the saddle lies below the gas's level.", "eV": {"r²SCAN+rVV10": -1.03, "HSE06-D3(BJ)": -0.87, "rev-vdW-DF2": -0.92, "RPBE": -0.53, "ωB97M-V": -0.94}, "agreement": "The slab's 4 methods with dispersion agree on the sign, and span 0.16 eV, or 16% of r²SCAN+rVV10's value. RPBE, without dispersion, has the same sign as r²SCAN+rVV10.", "zero_point_term_to_add_eV": {"r²SCAN+rVV10": 0.01}}, {"quantity": "reverse barrier", "definition": "The energy of the saddle less that of the path's end.", "eV": {"r²SCAN+rVV10": 0.45, "HSE06-D3(BJ)": 0.45, "rev-vdW-DF2": 0.44, "RPBE": 0.43, "ωB97M-V": 0.45}, "agreement": "The slab's 4 methods with dispersion span 0.01 eV, or 2% of r²SCAN+rVV10's value.", "zero_point_term_to_add_eV": {"r²SCAN+rVV10": -0.01}}, {"quantity": "adsorption energy", "definition": "The energy of the path's start less that of the reactants apart. It's negative where the gas binds, before it reacts. Only places near the reacting sites were searched.", "eV": {"r²SCAN+rVV10": -1.58, "HSE06-D3(BJ)": -1.53, "rev-vdW-DF2": -1.42, "RPBE": -1.02, "ωB97M-V": -1.51}, "agreement": "The slab's 4 methods with dispersion agree on the sign, and span 0.16 eV, or 10% of r²SCAN+rVV10's value. RPBE, without dispersion, has the same sign as r²SCAN+rVV10.", "zero_point_term_to_add_eV": {"r²SCAN+rVV10": 0.11}}, {"quantity": "reaction energy", "definition": "The energy of the products apart less that of the reactants apart. It's negative where the step releases energy. The surface after was relaxed from this path's end, and may not be in its lowest form.", "eV": {"r²SCAN+rVV10": -1.22, "HSE06-D3(BJ)": -1.02, "rev-vdW-DF2": -1.17, "RPBE": -0.93, "ωB97M-V": -1.14}, "agreement": "The slab's 4 methods with dispersion agree on the sign, and span 0.20 eV, or 16% of r²SCAN+rVV10's value. RPBE, without dispersion, has the same sign as r²SCAN+rVV10.", "zero_point_term_to_add_eV": {"r²SCAN+rVV10": -0.11}}, {"quantity": "reaction energy to the lowest product found", "definition": "The same equation's energy, to the lowest product of a separate search over sites and conformers, which a learned potential proposed and DFT relaxed. No path to that product was calculated. This case's series take this value. In it Al2 is bonded to O115, N22, N23 and N6; O115 is bonded to H117 and Al2.", "eV": {"r²SCAN+rVV10": -1.47, "HSE06-D3(BJ)": -1.32, "rev-vdW-DF2": -1.39, "RPBE": -1.19, "ωB97M-V": -1.4}, "agreement": "The slab's 4 methods with dispersion agree on the sign, and span 0.15 eV, or 10% of r²SCAN+rVV10's value. RPBE, without dispersion, has the same sign as r²SCAN+rVV10."}, {"quantity": "reaction energy before anything leaves", "definition": "The energy of the path's end less that of the reactants apart.", "eV": {"r²SCAN+rVV10": -1.48, "HSE06-D3(BJ)": -1.31, "rev-vdW-DF2": -1.37, "RPBE": -0.96, "ωB97M-V": -1.39}, "agreement": "The slab's 4 methods with dispersion agree on the sign, and span 0.17 eV, or 11% of r²SCAN+rVV10's value. RPBE, without dispersion, has the same sign as r²SCAN+rVV10.", "zero_point_term_to_add_eV": {"r²SCAN+rVV10": 0.02}}, {"quantity": "desorption energy of what leaves", "definition": "The energy of the products apart less that of the path's end. It includes the surface's relaxation afterwards, and no barrier to it was searched for.", "eV": {"r²SCAN+rVV10": 0.26, "HSE06-D3(BJ)": 0.3, "rev-vdW-DF2": 0.2, "RPBE": 0.03, "ωB97M-V": 0.25}, "agreement": "The slab's 4 methods with dispersion agree on the sign, and span 0.10 eV, or 38% of r²SCAN+rVV10's value.", "zero_point_term_to_add_eV": {"r²SCAN+rVV10": -0.13}}], "rate_constants": {"about": "log₁₀ of rates in s⁻¹ over one saddle at one site, by harmonic transition-state theory. Each takes its method's energies, and r²SCAN+rVV10's quantum vibrations of the atoms that the zero-point terms cover, with those under 50 cm⁻¹ raised to that. The spread is that of the methods with dispersion. It isn't the whole error, since tunnelling, other paths, anharmonic motion and the other atoms' entropy are left out. None is given where a barrier is too low for the theory, or from a molecule that the method binds by under 3kT. They haven't been checked against measurements, and aren't rates of growth or etching.", "tables": [{"of": "From the path's start over the saddle. The molecule can desorb instead, so this doesn't rank gases by how readily they react.", "rates": [{"celsius": 1100, "log10_per_second": {"r²SCAN+rVV10": 11.6, "HSE06-D3(BJ)": 11.3, "rev-vdW-DF2": 11.9, "RPBE": 11.9, "ωB97M-V": 11.6}, "spread_in_decades": 0.6}, {"celsius": 1350, "log10_per_second": {"r²SCAN+rVV10": 12.0, "HSE06-D3(BJ)": 11.6, "rev-vdW-DF2": 12.2, "RPBE": 12.2, "ωB97M-V": 11.9}, "spread_in_decades": 0.6}, {"celsius": 1600, "log10_per_second": {"r²SCAN+rVV10": 12.2, "HSE06-D3(BJ)": 11.9, "rev-vdW-DF2": 12.4, "RPBE": 12.4, "ωB97M-V": 12.1}, "spread_in_decades": 0.5}]}]}, "states": {"about": "All of these are r²SCAN+rVV10's, unless a key names another method. An atom's number is its place in the cell, and a bonded neighbour is any atom within about 1.3 times the sum of the covalent radii, which at a saddle can be a mere contact. Energies count from the surface before the step, with any arriving gas far away. An imaginary wavenumber is from DFT's curvature along a direction that the optimiser's model gave, so its size is a lower limit. Stiff vibrations are the harmonic ones above 1300 cm⁻¹, of the atoms around the reacting bonds alone. A slab's gap and edges are those of the whole thin slab at its k-points, surface states and underside included, so they aren't the material's own. Those points omit Γ, so they can overstate even the slab's gap, and serve only to compare states. Where a molecule has no bound empty level, its LUMO is a state of its box. The dipole is the whole cell's, and is positive where its positive end is on top.", "in_order": [{"state": "the surface before the step", "is": "a minimum", "lengths_Å": {"Al2–H113": 1.59}, "stiff_vibrations_per_cm": [1873, 3441], "bonded_neighbours_Å": {"Al2": "H113 1.59, N23 1.90, N22 1.90, N6 1.93", "H113": "Al2 1.59"}, "bader_charges_e": {"Al2": 2.45, "H113": -0.77}, "gap_eV": {"r²SCAN+rVV10": 3.35, "HSE06-D3(BJ)": 4.08}, "band_edges_from_the_vacuum_eV": {"r²SCAN+rVV10": {"highest_filled": -5.85, "lowest_empty": -2.5}, "HSE06-D3(BJ)": {"highest_filled": -6.33, "lowest_empty": -2.25}}, "dipole_e_Å": 0.86}, {"state": "the arriving gas", "is": "a molecule of H₂O", "lengths_Å": {"O115–H116": 0.96}, "stiff_vibrations_per_cm": [1642, 3812, 3915], "bonded_neighbours_Å": {"O115": "H116 0.96, H117 0.96", "H116": "O115 0.96"}, "bader_charges_e": {"O115": -1.14, "H116": 0.57}, "homo_lumo_gap_eV": {"r²SCAN+rVV10": 7.22, "HSE06-D3(BJ)": 7.97}}, {"state": "the path's start", "is": "a minimum", "energy_eV": -1.58, "lengths_Å": {"H116–H113": 1.65, "O115–H116": 1.0, "Al2–H113": 1.63, "O115–Al2": 3.28}, "stiff_vibrations_per_cm": [1625, 1710, 3177, 3445, 3693], "bonded_neighbours_Å": {"Al2": "H113 1.63, N23 1.87, N22 1.88, N6 1.92", "H113": "Al2 1.63", "O115": "H117 0.97, H116 1.00, Al3 1.92", "H116": "O115 1.00"}, "bader_charges_e": {"Al2": 2.46, "H113": -0.76, "O115": -1.3, "H116": 0.62, "sum over the atoms from the gas": -0.07}, "gap_eV": {"r²SCAN+rVV10": 3.34, "HSE06-D3(BJ)": 4.07}, "dipole_e_Å": 1.21, "other_bonds_since_the_reactants": "Al3–O115 formed"}, {"state": "the saddle", "is": "a saddle", "energy_eV": -1.03, "lengths_Å": {"H116–H113": 0.77, "O115–H116": 2.05, "Al2–H113": 2.07, "O115–Al2": 2.53}, "angles_deg": {"O115–H116–H113": 157, "Al2–H113–H116": 77}, "imaginary_wavenumber_per_cm": 163, "stiff_vibrations_per_cm": [3451, 3833, 4000], "bonded_neighbours_Å": {"Al2": "N23 1.81, N22 1.87, N6 1.88", "H113": "H116 0.77", "O115": "H117 0.96, Al3 1.81", "H116": "H113 0.77"}, "bader_charges_e": {"Al2": 2.5, "H113": -0.1, "O115": -1.42, "H116": 0.06}, "gap_eV": {"r²SCAN+rVV10": 3.02, "HSE06-D3(BJ)": 3.75}, "dipole_e_Å": 1.24, "other_bonds_since_the_reactants": "Al3–O115 formed"}, {"state": "the path's end", "is": "a minimum", "energy_eV": -1.48, "lengths_Å": {"H116–H113": 0.77, "O115–H116": 4.73, "Al2–H113": 3.83, "O115–Al2": 1.89}, "stiff_vibrations_per_cm": [3443, 3837, 3898], "bonded_neighbours_Å": {"Al2": "N23 1.83, N6 1.91, N22 1.91, O115 1.89", "H113": "H116 0.77", "O115": "H117 0.96, Al2 1.89, Al3 2.01", "H116": "H113 0.77"}, "bader_charges_e": {"Al2": 2.51, "H113": -0.14, "O115": -1.46, "H116": 0.09}, "gap_eV": {"r²SCAN+rVV10": 3.18, "HSE06-D3(BJ)": 3.9}, "dipole_e_Å": 1.37, "other_bonds_since_the_reactants": "Al3–O115 formed"}, {"state": "the surface after the step", "is": "a minimum", "lengths_Å": {"O115–Al2": 1.89}, "stiff_vibrations_per_cm": [3441, 3838], "bonded_neighbours_Å": {"Al2": "N23 1.83, N6 1.91, N22 1.91, O115 1.89", "O115": "H117 0.96, Al2 1.89, Al3 2.01"}, "bader_charges_e": {"Al2": 2.51, "O115": -1.47}, "gap_eV": {"r²SCAN+rVV10": 3.17, "HSE06-D3(BJ)": 3.89}, "band_edges_from_the_vacuum_eV": {"r²SCAN+rVV10": {"highest_filled": -5.21, "lowest_empty": -2.04}, "HSE06-D3(BJ)": {"highest_filled": -5.69, "lowest_empty": -1.81}}, "dipole_e_Å": 1.28, "other_bonds_since_the_reactants": "Al3–O115 formed"}, {"state": "the leaving gas", "is": "a molecule of H₂", "lengths_Å": {"H116–H113": 0.74}, "stiff_vibrations_per_cm": [4431], "bonded_neighbours_Å": {"H113": "H116 0.74", "H116": "H113 0.74"}, "bader_charges_e": {"H113": 0.0, "H116": 0.0}, "homo_lumo_gap_eV": {"r²SCAN+rVV10": 10.91, "HSE06-D3(BJ)": 11.49}}]}, "structures": {"about": "Positions in Å of the reacting groups and the atoms that hold them, with the vacuum along +z. The slab is periodic in its plane, so two bonded atoms may be printed a cell apart. The minima and saddles are r²SCAN+rVV10's.", "the path's start": "Al2 4.68 2.41 13.80; Al3 7.74 2.55 13.68; N6 4.66 4.33 13.73; N22 3.12 1.87 12.89; N23 6.21 1.88 12.86; H113 4.87 2.06 15.38; O115 7.45 2.15 15.54; H116 6.49 1.91 15.64; H117 7.53 3.03 15.93", "the saddle": "Al2 4.76 2.40 13.70; Al3 7.64 2.57 13.80; N6 4.67 4.28 13.77; N22 3.14 1.88 12.91; N23 6.21 1.85 12.77; H113 3.98 1.80 15.51; O115 6.71 2.21 15.30; H116 4.73 1.80 15.64; H117 6.91 2.78 16.04", "the path's end": "Al2 4.83 2.42 13.74; Al3 7.59 2.55 13.74; N6 4.66 4.31 13.73; N22 3.17 1.89 12.96; N23 6.22 1.83 12.70; H113 1.51 1.84 15.56; O115 6.13 2.24 15.10; H116 1.53 1.15 15.21; H117 6.14 2.68 15.96"}, "run_times": ["relaxations with the learned potential PET-MAD and D3(BJ) (114 atoms): 47 s on 8 vCPUs (AMD EPYC).", "search for the step's paths with the learned potential PET-MAD and D3(BJ), 2 runs (117 atoms): 1,630 to 3,017 s each on 16 vCPUs (AMD EPYC, Intel Xeon).", "r²SCAN+rVV10 relaxation in our DFT code, with the learned potential PET-MAD choosing the steps, 8 runs (114 to 117 atoms): 37 to 132 s each on 16 vCPUs (AMD EPYC, Intel Xeon).", "r²SCAN+rVV10 single point in our DFT code, with a search for lower electronic states, 11 runs (114 to 117 atoms): 69 to 312 s each on 16 vCPUs (AMD EPYC, AMD EPYC 9755, Intel Xeon, Intel Xeon 6975P-C).", "r²SCAN+rVV10 relaxation of a molecule in our DFT code, with the learned potential PET-MAD choosing the steps, 2 runs (2 to 3 atoms): 17 to 31 s each on 8 vCPUs (AMD EPYC, Intel Xeon).", "r²SCAN+rVV10 single point of a molecule in our DFT code, with a search for lower electronic states, 2 runs (2 to 3 atoms): 13 to 27 s each on 8 vCPUs (AMD EPYC, AMD EPYC 9755).", "r²SCAN+rVV10 search for saddles and their ends in our DFT code, with the learned potential PET-MAD choosing the steps (117 atoms): 469 s on 16 vCPUs (AMD EPYC).", "search for the lowest product with the learned potential PET-MAD and D3(BJ), 2 runs (117 atoms): 226 to 328 s each on 16 vCPUs (AMD EPYC, Intel Xeon).", "rev-vdW-DF2 single point in our DFT code, with a search for lower electronic states, 2 runs (114 to 115 atoms): 77 to 85 s each on 16 vCPUs (AMD EPYC, Intel Xeon).", "RPBE single point in our DFT code, with a search for lower electronic states, 2 runs (114 to 115 atoms): 61 to 67 s each on 16 vCPUs (AMD EPYC, Intel Xeon).", "HSE06-D3(BJ) single point in our DFT code, with a search for lower electronic states, 2 runs (114 to 115 atoms): 17 to 21 s each on one H100.", "ωB97M-V single point in our DFT code, with a search for lower electronic states, 2 runs (114 to 115 atoms): 40 to 46 s each on one H100.", "rev-vdW-DF2 single point of a molecule in our DFT code, with a search for lower electronic states, 2 runs (2 to 3 atoms): 9 to 11 s each on 8 vCPUs (AMD EPYC, AMD EPYC 9755).", "RPBE single point of a molecule in our DFT code, with a search for lower electronic states, 2 runs (2 to 3 atoms): 5 s each on 8 vCPUs (AMD EPYC, AMD EPYC 9755).", "HSE06-D3(BJ) single point of a molecule in our DFT code, with a search for lower electronic states, 2 runs (2 to 3 atoms): 9 to 10 s each on 8 vCPUs (AMD EPYC, AMD EPYC 9755).", "ωB97M-V single point of a molecule in our DFT code, with a search for lower electronic states, 2 runs (2 to 3 atoms): 30 to 46 s each on 8 vCPUs (AMD EPYC, AMD EPYC 9755).", "rev-vdW-DF2 single points on 4 structures in our DFT code, with a search for lower electronic states (117 atoms): 294 s on 16 vCPUs (AMD EPYC 9755).", "RPBE single points on 4 structures in our DFT code, with a search for lower electronic states (117 atoms): 193 s on 16 vCPUs (Intel Xeon).", "HSE06-D3(BJ) single points on 4 structures in our DFT code, with a search for lower electronic states (117 atoms): 65 s on one H100.", "ωB97M-V single points on 4 structures in our DFT code, with a search for lower electronic states (117 atoms): 158 s on one H100.", "r²SCAN+rVV10 force constants by finite differences in our DFT code, 5 runs (114 to 117 atoms): 339 to 869 s each on 16 vCPUs (AMD EPYC, AMD EPYC 9755, Intel Xeon).", "r²SCAN+rVV10 force constants by finite differences in our DFT code, 2 runs (2 to 3 atoms): 33 to 36 s each on 8 vCPUs (AMD EPYC, AMD EPYC 9755)."]}